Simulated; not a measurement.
{"formula": "Gd2Cu2In", "space_group": "P4/mbm", "property": "magnetic moments under pressure", "method": {"name": "r²SCAN, from cells of slightly less and more volume with the shape and atoms relaxed, at 0 K", "program": "dft", "known_error": "In our tests of r²SCAN on three strongly magnetic metals, the net moment's fall with pressure was within 12% of the measured one in two of them, but three times too small in YFe₂, and in 29 crystals whose d ln m/d ln V was 1 or more, another meta-GGA found no magnetic order in half, and typically differed by a factor of two in the rest."}, "notes": ["The remaining notes are on the crystal's structure and ground state.", "r²SCAN can choose the wrong magnetic order in a metal."], "structure": {"cell": {"a": 7.494, "c": 3.845}, "sites": [["Gd", "4g", 0.1738, 0.6738, 0], ["Cu", "4h", 0.3809, 0.8809, 0.5], ["In", "2b", 0, 0, 0.5]], "relaxed_in": "r²SCAN", "starting_structure": "a calculated one from the Open Quantum Materials Database"}, "values": {"log_moment_slope_with_log_volume": 0.04, "hydrostatic_bulk_modulus_GPa": 74.6}, "ground_state": {"method": "r²SCAN", "program": "dft", "energy_above_hull_meV_per_atom": 0, "magnetic_order": "ferromagnetic"}, "notes_on_the_results": {"notes": ["With 2% less and more volume (steps of 0.02 in ln V), and the shape and atoms relaxed, in the same magnetic order, the pressure changes by +1.55 and −1.43 GPa, which is a bulk modulus of 74.6 GPa. Each 1% of volume changes a by 0.32% and c by 0.36%.", "The integral of the spin density's size, which is 3.08 μB per atom, changes by −0.09% when squeezed and by +0.08% when stretched, so d ln m/d ln V is 0.04. The net moment changes by −0.012 and +0.011 μB per formula unit."]}, "run_times": {"this_property": ["r²SCAN relaxation in a fixed cell, 7 runs (10 atoms, 400 k-points, spin-polarised): from 15 s (2 steps) to 29 s (3 steps) on 16 vCPUs (AMD EPYC), summing to 2.6 min."]}}